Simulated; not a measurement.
{"formula": "ZnO", "space_group": "P6_3mc", "property": "phonon-limited carrier mobility", "of": {"carriers": "holes"}, "method": {"name": "Iterated Boltzmann equation with all phonons and electron–phonon matrix elements in PBEsol at the structure given, dipoles and quadrupoles included, on bands that our own script fitted to HSE06's, with spin–orbit coupling in the bands but not in the permittivities", "program": "ABINIT 10.8.3, and our DFT code for HSE06's bands", "known_error": "It leaves out defects, dopants, polarons and two-phonon scattering, and in our tests ten mobilities of crystals without oxygen came out 0.7 to 3.2 times those measured, and those of KTaO₃'s and anatase's electrons, which lie in bands of d states, five and eight times. Those tests didn't give the force constants the widened gap's screening."}, "notes": ["The conductivity mass is the harmonic mean over three axes.", "Values without an axis are means over directions.", "The acoustic phonons' share is that of the resistivity's mean over directions, on the coarser mesh of wavevectors.", "The remaining notes are on the crystal's structure and ground state.", "The gap of an oxide of Zn, Cd, In or tetravalent Sn in r²SCAN is often half the real one."], "values": {"drift_mobility_300K_cm2_per_V_s": 19, "drift_mobility_by_axis_300K_cm2_per_V_s": {"a": 22, "c": 13}, "weighted_mobility_300K_cm2_per_V_s": 71, "diffusion_coefficient_300K_cm2_per_s": 0.49, "momentum_relaxation_time_300K_fs": 22, "acoustic_branches_share_of_resistance_to_nearest_5_percent": 25, "conductivity_mass_300K_in_electron_masses": 2.0, "conductivity_mass_by_axis_300K_in_electron_masses": {"a": 1.7, "c": 2.7}, "density_of_states_mass_of_all_valleys_300K_in_electron_masses": 2.4, "effective_density_of_states_300K_1e19_per_cm3": 9.3, "modelled_seebeck_coefficient_at_1e18_per_cm3_300K_microvolt_per_K": 590, "modelled_highest_power_factor_300K_microwatt_per_cm_K2": 14, "electronic_permittivity": 4.1, "static_permittivity": 9.2, "highest_phonon_energy_meV": 71}, "structure": {"cell": {"a": 3.235, "c": 5.212}, "sites": [["Zn", "2b", "1/3", "2/3", 0], ["O", "2b", "1/3", "2/3", 0.3795]], "relaxed_in": "r²SCAN", "starting_structure": "a measured one from the Crystallography Open Database"}, "measured": ["The measured static permittivity is 8.49, along c, by spectroscopic ellipsometry (quoted by Galdámez-Martinez et al., Nanomaterials, 2020).", "The measured static permittivity is 7.4, in the basal plane, by spectroscopic ellipsometry (quoted by Galdámez-Martinez et al., Nanomaterials, 2020).", "The measured electronic permittivity is 3.72, along c, by spectroscopic ellipsometry (quoted by Galdámez-Martinez et al., Nanomaterials, 2020).", "The measured electronic permittivity is 3.68, in the basal plane, by spectroscopic ellipsometry (quoted by Galdámez-Martinez et al., Nanomaterials, 2020).", "A static permittivity can change greatly with temperature where a phonon is soft."], "ground_state": {"method": "r²SCAN", "program": "our DFT code", "energy_above_hull_meV_per_atom": 0, "magnetic_order": "none"}, "notes_on_the_results": {"notes": ["The holes lie in one valley at Γ. The band nearest the gap holds 82% of the holes, and the next bands hold the rest.", "The permittivities are PBEsol's, with its gap widened by 1.77 eV, as much as HSE06 widens it between PBEsol's edges. 1/ε∞ − 1/ε₀, together with the polar phonons' energy, sets how strongly those of long wavelength scatter. At shorter wavelengths the scattering keeps more of PBEsol's own screening.", "The long-range part of PBEsol's force constants is given the same widened gap's screening, by our own script. That is approximate, since its reach in wavevector (0.25 Å⁻¹) is our own choice. It stiffens the polar phonons further from Γ than their fields are strengthened, which can leave the mobility a little too high.", "The Seebeck coefficient and the power factor are from a model with these carriers alone, in which the conductivity is a power of the energy, fitted to the Boltzmann equation's solution. The power factor is the highest within the doping that the model covers, at about 2 × 10²⁰ per cm³. The model leaves out scattering by dopants, screening by their carriers, and phonon drag. In our tests on 19 samples of seven crystals, within the doping that it covers, the model gave 0.3 to 1.4 times the measured Seebeck coefficients, and typically 0.8 times. It gave 1.2 to 6 times four measured power factors.", "With PBEsol's own bands (conductivity mass 2.1 mₑ) and electronic permittivity (5.3), the mobility would be about the same. With a third as many wavevectors for the carriers, the mobility is 2% lower. That is for the mean. The coarser mesh gives 21 in the basal plane and 14 along c."]}, "run_times": {"this_property": ["ABINIT, PBEsol search for band valleys with its ground state (4 atoms, bands with spin–orbit coupling): 4.2 min on 32 vCPUs (AMD EPYC).", "ABINIT, PBEsol DFPT electron–phonon coupling with its ground state and iterative Boltzmann mobilities, 2 runs (4 atoms, 75-point q-mesh, k-meshes up to 46×46×22 near the band edge, bands with spin–orbit coupling): 1.8 to 2.4 h each on 60 vCPUs.", "Of the other, which is a whole calculation too, this record uses only the comparison on PBEsol's own bands."]}}